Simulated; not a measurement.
{"formula": "TaZnGa2", "space_group": "P4/mmm", "property": "optical response and colour of a metal", "method": {"name": "r²SCAN", "program": "dft", "known_error": "In our tests on 21 metals, its reflectance near 633 nm missed the measured one by 4 percentage points in the median, but by 19 to 28 in copper, TiN and AuAl₂, and in an earlier test by 38 in VN."}, "notes": ["The spectrum is that of independent particles, without local fields or spin–orbit coupling. The free electrons' damping isn't calculated, but taken as 0.1 eV. The transitions between bands are smeared by 0.1 eV, and their lifetimes, which would smooth peaks and dips, are left out.", "A reflectance is a flat surface's at normal incidence, and the colour is that of its mirror reflection in daylight. They and ε are means over polarisations. The film is free-standing and has that mean ε, and the sunlight is AM1.5G. The sphere is far smaller than the wavelength, and a value for a range is a mean over photon energy. The dip is the lowest clear local minimum from 390 to 750 nm, and its place is only rough.", "The lowest plasmon is taken as the first energy at which ε₁ rises through zero with an ε₂ under 2, or under 5 if that zero is sharp. The strongest peak of energy loss can lie far higher. Over 8 eV ε₁ often grazes zero, so the plasmon can be many eV wide, and another zero could have counted. Its energy hasn't been tested against measurement."], "values": {"unscreened_plasma_energy_of_free_electrons_eV": 6.9, "polarisation_of_plasmon_and_onset": "none, as they are those of the mean ε", "lowest_plasmon_eV": 15.92, "interband_onset_eV": null, "reflectance_percent": {"450 nm": 43, "550 nm": 48, "633 nm": 56, "650 nm": 58}, "permittivity_at_633_nm": {"ε1": -4.6, "ε2": 13}, "dip_in_reflectance": {"wavelength_nm": 460, "reflectance_percent": 42}, "interband_ε2": {"0.5 eV": 45, "0.75 eV": 38, "1 eV": 27, "1.25 eV": 17, "1.5 eV": 17, "2 eV": 13, "3 eV": 14, "5 eV": 15}, "plasmonic_quality_−ε1/ε2_at_633_nm": 0.34, "colour_CIELAB": {"L*": 75, "a*": 4, "b*": 6, "C*": 7}, "sunlight_absorbed_by_an_opaque_piece_percent": 36, "daylight_through_a_10_nm_film_percent": 33, "width_of_hyperbolic_range_eV": 0.0, "absorption_of_a_small_sphere_in_water_um2_per_um3": {"400 to 700 nm": 17, "700 to 1350 nm": 5.1}, "mean_interband_ε2_from_800_to_2500_nm": 28}, "structure": {"cell": {"a": 3.981, "c": 3.859}, "sites": [["Ta", "1a", 0, 0, 0], ["Zn", "1c", 0.5, 0.5, 0], ["Ga", "2e", 0, 0.5, 0.5]], "relaxed_in": "r²SCAN", "starting_structure": "a calculated one from the Alexandria database"}, "ground_state": {"method": "r²SCAN", "program": "dft", "energy_above_hull_meV_per_atom": 116, "magnetic_order": "none"}, "notes_on_the_results": {"notes": ["The free electrons' plasma energy is 6.90 eV (6.9 across c and 7.0 along c). The mean ε₁ first rises through zero at 2.36 eV, but with an ε₂ of 12 that is too damped to count as a plasmon. The lowest zero that is sharp, or has little loss, is the plasmon at 15.92 eV.", "Up to 8 eV, the mean ε₂ of the transitions between bands has a local peak of 17 at 5.2 eV. It is already over 1 at 0.3 eV, the lowest energy that is looked at, so no onset is given. A clear window, in which it stays under 1 just above the plasmon, is looked for only where the plasmon lies under 5 eV.", "At 633 nm, depending on the polarisation, it reflects 54% across c and 58% along c, a contrast of 3 points by the unrounded values.", "The absorption of a small sphere of it in water has no strong, clear peak between 0.5 and 5 eV. The sphere's plasmon needs ε₁ near −3.5 and a small ε₂.", "From 2.87 eV to 3.40 eV, ε₁ is negative for one polarisation and positive for another, and that is the widest of several such stretches. But to count as hyperbolic it has to be larger in size than ε₂ in both, and no such range is 0.05 eV wide. Within that stretch it comes nearest at 3.20 eV, where ε is 5.3 + 16i across c and −0.60 + 12i along c."]}, "run_times": {"this_property": ["r²SCAN single point with independent-particle optics (4 atoms, 972 k-points, 52 bands, k·p interpolation between the k-points): 50 s on 4 vCPUs (Intel Xeon)."]}}